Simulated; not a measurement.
{"property": "capture of carriers at a defect's level", "host": "bixbyite Y₂O₃", "formula": "Y2O3", "space_group": "Ia-3", "defect": "Al on a site of Y", "symbol": "Al_Y", "level": "(0/-1)", "lies_on": "site 2 of Y's 2 kinds (6 O at a mean 2.28 Å in the crystal)", "series": ["Capture at the levels of Al_Y in bixbyite Y₂O₃", "Capture at the (0/-1) level of Al_Y in bixbyite Y₂O₃, alone and with a neighbouring defect", "Capture at the (0/-1) level of defects on a site of Y in bixbyite Y₂O₃", "Capture at the (0/-1) level of Al on a cation's site, in several hosts"], "method": "Every value is calculated by DFT, and not measured, in our plane-wave PAW DFT code. Each is under its method's name: the screened hybrid HSE06; DD-r²SCAN, which is r²SCAN with a share of 1/ε∞ = 0.267 of unscreened exact exchange; the middle-range hybrid HISS; or plain r²SCAN, whose gap is too narrow. The cell has 160 sites, on r²SCAN's lattice, with one mean-value k-point and smooth cutoffs centred on 510 eV (HSE06 and HISS) and 540 eV (DD-r²SCAN and r²SCAN). Each charge's start came from a search of many sites, shapes and spins in r²SCAN and HSE06, on an earlier build. HSE06 relaxed those starts. To find two states that a downhill path joins, one charge's structure is then given the other charge and relaxed. Each method relaxed both states at those spins, and followed each along the line through the minima, with closed shells kept unpolarised. Lower electronic states were searched for at both minima's structures, and not at the other points. The points take a looser SCF tolerance than the default, which moved a test's energy by under 0.2 meV. Where the carrier leaves its orbital on the defect, the difference of the two curves is extended as a straight line. Levels have Kumagai and Oba's correction (Phys. Rev. B 89, 195205), and count from that method's own band edges. The ions beyond the cell are added, as a second vibration that a point charge displaces, to the relaxation energies, Huang–Rhys factors, light, barriers and cross-sections. Cross-sections follow Alkauskas, Yan and Van de Walle (Phys. Rev. B 90, 075202), on each method's anharmonic curves. All take HSE06's electron–phonon coupling with the bands within 26 meV of the edge, uncorrected for the cell's charge, and a point charge's Sommerfeld factor at HSE06's harmonic mean mass. That analysis is by our own code. There is no spin–orbit coupling, dispersion term, vibrational entropy or narrowing of the gap by vibrations.", "lab_check": {"result": "This kind missed most of the marks that were set before it was compared with measurements. Only its levels passed. The figures are HSE06's, mostly for Si, Ge and GaN, and no gate oxide or silicon nitride was checked.", "levels": "Passed in HSE06 and DD-r²SCAN, and missed in the other two. 55 of 57 were found, and missed by 0.13 eV on average (10% of the gap), and by up to 0.67. DD-r²SCAN's missed by 0.13, HISS's by 0.18 and r²SCAN's by 0.28. Differences within a host missed by 0.14 eV, which is 90% of their mean size, though those over 0.2 eV had the right sign in 93% of pairs. The only three in oxides (Ga₂O₃ and ZnO) were all about 0.4 eV too shallow (34 to 71% of their depth). HSE06's gaps of GaN and AlN are 8% too narrow, and the other hybrids' 5 to 16% too wide. Oxides' gaps may be further off.", "relaxation_energies": "Missed. 20 were too large by 0.17 eV on average (53% of the measured mean), as an offset and not a factor, and the other hybrids' were larger still. In GaN about 0.07 eV of that comes from how the measured ones are defined. Changes within a host were good to 28%, and those over 0.1 eV had the right sign in 96% of pairs. Ten phonon energies were 37% too low, largely as they leave out the ions beyond the cell.", "light": "Missed. All 16 energies were too low, by 0.45 eV on average (17%; DD-r²SCAN's missed by 12% and HISS's by 11%) and by up to 1.3 in ZnO, though changes over 0.2 eV within a host all had the right sign. Ten widths in GaN were within 11% on average, but their order was unreliable.", "cross_sections": "Missed badly. 30 of 44 got a value. The 16 that release under three times their relaxation energy were off by a median factor of 10, and by up to 10⁵. The other 14 were off by a median factor of about 6,000, and by up to 10¹⁰ or more, nearly all too low, as were all 7 at attractive centres.", "barriers": "Missed. The cross-sections' own had a value for only 11, which missed by 0.02 eV on average, or as much as their size. Of the 16 classical barriers on the curves, 8 were under 0.1 eV, and the rest were 0.12 to 2.3 eV. So a high barrier or a small cross-section here doesn't show that the real capture is slow."}, "known_error": "A random sample, of 69 levels of 25 defects, was repeated in HSE06 in a cell about twice as large, at one k-point. In gaps over 2 eV the levels moved by 0.3% of the gap on average, the relaxation energies by 1.5% of their mean and the barriers by 5% of theirs. In narrower gaps those were 1.3%, 7% and 27%, the last mostly in a few cases. Cross-sections typically moved under twofold, but at worst by over 10⁵ (in Ge). By the later, fuller set of those repeats, about one in nine distances between the minima, and one in seven Huang–Rhys factors, moved by 10% or more. Searching 26 crossings in all coordinates changed their barriers by about 20% of their mean, and lowered 5 by over 0.1 eV. In a small cell, VASP's HSE06 repeated 172 sums of the two relaxation energies to 0.3% of their mean in the wider gaps, and to 0.5% in the narrower. In one more it ended in another electronic state, and was 55% higher. A barrier that rests on an extended curve is rough. Searching 61 defects again, with three times the random moves, found a lower state at 7 of their 183 stable charges (4%).", "definitions": "Q is the mass-weighted distance along the straight line from the higher charge's minimum (x = 0) to the lower's (x = 1). A charge's relaxation energy is its energy at the other's structure above its own minimum. Its phonon energy is from the cell's curvature along Q about that minimum, and its Huang–Rhys factor counts the phonons in its relaxation. A barrier on the curves is the least classical energy at which the two states meet, with the carrier at its band's edge. Tunnelling or a crossing off the line can make a real activation energy far lower, and a repulsive centre's field adds to it. Marcus's is (released − λ)²/4λ, for the mean relaxation energy λ, where the two are within twofold. A capture is inverted if it releases more than the final charge's relaxation energy. Light's energies are vertical ones, between the level and that band's edge. They're given where they lie in the gap and both charges keep the carrier on the defect, and don't show that it glows. A width is at half height, for a Gaussian. It takes one vibration along the line for all those in the cell, and so is narrower than they would give wherever soft and stiff ones both take part. A cross-section is for direct capture by many phonons alone, into one final structure, and is the coefficient over √(3kT/m), with the density-of-states mass. It leaves out capture through excited or hydrogen-like states, other vibrations, Auger capture and light, so a real one can be far larger. The carrier is taken to be in its band, though many oxides trap holes by themselves. A host's atom between the sites, with an empty site beside it, has sometimes just swung aside by about 1 Å, with its bonds whole. A small v is a vacancy.", "notes_with_values_in_HSE06_unless_they_name_another_method": ["In this host HSE06 traps a hole with no defect, about 0.13 eV from its band's edge. So a defect binds one only by as much as its level is deeper than that.", "Some of these results are doubtful; see the notes after them."], "band_gap_eV": {"HSE06": 5.66, "DD-r²SCAN": 6.82, "HISS": 6.42, "r²SCAN": 4.67}, "level_above_valence_band_eV": {"HSE06": 5.31, "DD-r²SCAN": 6.03, "HISS": 6.01, "r²SCAN": 4.51}, "distance_between_the_minima_u½Å": {"HSE06": 2.73, "DD-r²SCAN": 2.75, "HISS": 2.74, "r²SCAN": 2.69}, "longest_move_of_an_atom_Å": {"HSE06": 0.14, "DD-r²SCAN": 0.14, "HISS": 0.14, "r²SCAN": 0.14}, "part_of_each_relaxation_energy_from_ions_beyond_the_cell_eV": 0.29, "states": [{"charge": 0, "net_spin_μB": 0, "structure_in_HSE06": "One Al lies on a 6-fold site of Y, with 4 O at 1.85 to 1.89 Å.", "relaxation_energy_eV": {"HSE06": 1.29, "DD-r²SCAN": 1.35, "HISS": 1.37, "r²SCAN": 1.22}, "phonon_energy_meV": {"HSE06": 33, "DD-r²SCAN": 34, "HISS": 35, "r²SCAN": 33}, "Huang_Rhys_factor": {"HSE06": 34.0, "DD-r²SCAN": 35.0, "HISS": 35.0, "r²SCAN": 32.0}}, {"charge": -1, "net_spin_μB": 1, "structure_in_HSE06": "One Al lies on a 6-fold site of Y, with 4 O at 1.85 to 1.89 Å.", "relaxation_is_a_rough_one_from_an_extended_curve_in": "HSE06, DD-r²SCAN, HISS and r²SCAN", "relaxation_energy_eV": {"HSE06": 1.02, "DD-r²SCAN": 1.2, "HISS": 1.14, "r²SCAN": 1.05}, "phonon_energy_meV": {"HSE06": 33, "DD-r²SCAN": 34, "HISS": 34, "r²SCAN": 32}, "Huang_Rhys_factor": {"HSE06": 26.0, "DD-r²SCAN": 31.0, "HISS": 29.0, "r²SCAN": 28.0}}], "electron_capture": {"reaction": "Al_Y(0) + e⁻ → Al_Y(-1)", "centre": "neutral", "energy_released_eV": {"HSE06": 0.35, "DD-r²SCAN": 0.78, "HISS": 0.41, "r²SCAN": 0.16}, "barrier_rests_on_an_extended_curve_in": "DD-r²SCAN and r²SCAN", "barrier_on_the_curves_eV": {"DD-r²SCAN": 0.04}, "Marcus's_barrier_eV": {"HSE06": 0.14, "DD-r²SCAN": 0.05, "HISS": 0.14, "r²SCAN": 0.21}, "absorbed_light_that_frees_the_carrier_eV": {"HSE06": 1.64, "DD-r²SCAN": 2.13, "HISS": 1.78, "r²SCAN": 1.38}, "direct_multiphonon_cross_section_at_300_K_cm²": {"HSE06": 8e-16, "DD-r²SCAN": 3.5e-14, "HISS": 6.8e-16, "r²SCAN": 5.5e-17}, "its_range_among_the_hybrids_in_decades": 1.7, "in_HSE06": {"coupling_eV_per_u½Å": 0.1, "coupling_taken_at": "Al_Y(-1)", "Sommerfeld_factor_at_300_K": 1.0, "coefficient_at_300_K_cm³_per_s": 1.3e-08, "cross_section_cm²": {"150 K": 1e-16, "450 K": 2.2e-15}, "its_activation_energy_near_300_K_eV": 0.07}}, "hole_capture": {"reaction": "Al_Y(-1) + h⁺ → Al_Y(0)", "centre": "attractive", "energy_released_eV": {"HSE06": 5.31, "DD-r²SCAN": 6.03, "HISS": 6.01, "r²SCAN": 4.51}, "barrier_on_the_curves_eV": {"HSE06": "over 2.5", "DD-r²SCAN": "over 2.5", "HISS": "over 2.5"}, "Marcus's_barrier_eV": {"HSE06": "over 2.5", "DD-r²SCAN": "over 2.5", "HISS": "over 2.5", "r²SCAN": "over 2.5"}, "emitted_light_eV": {"HSE06": 4.02, "DD-r²SCAN": 4.68, "HISS": 4.64, "r²SCAN": 3.29}, "its_width_at_0_K_eV": {"HSE06": 0.55, "DD-r²SCAN": 0.57, "HISS": 0.57, "r²SCAN": 0.54}, "doubts_on_the_cross_section": "In HSE06 the capture releases over three times its relaxation energy, where one vibration gives far too little, and other routes usually take over. An attractive centre often captures much faster through its hydrogen-like states.", "direct_multiphonon_cross_section_at_300_K_cm²": {"HSE06": "under 1e-24", "DD-r²SCAN": "under 1e-24", "HISS": "under 1e-24", "r²SCAN": "under 1e-24"}, "in_HSE06": {"coupling_eV_per_u½Å": 0.0064, "coupling_taken_at": "Al_Y(-1)", "Sommerfeld_factor_at_300_K": 20.0}}, "agreement_between_methods": {"the_level_lies": {"in the gap's upper half": "HSE06, DD-r²SCAN, HISS and r²SCAN"}, "the_lower_barrier_on_the_curves_is": {"the electron's": "HSE06, DD-r²SCAN, HISS and r²SCAN"}, "the_electron's_capture_is": {"not inverted": "HSE06, DD-r²SCAN, HISS and r²SCAN"}, "the_hole's_capture_is": {"inverted": "HSE06, DD-r²SCAN, HISS and r²SCAN"}, "range_of_λ_among_the_hybrids_as_percent_of_its_mean": 10}, "atoms_in_HSE06": {"orbital_that_takes_the_carrier": "By Löwdin's projections at x = 0.5 and one k-point, which can make like atoms differ, it has 27% on Y1 (mostly d), 21% on Y2 (mostly d), 12% on Y5 (mostly d) and 12% on Y3 (mostly d), and 20% on the half of the atoms that is furthest from the defect.", "columns": "atom | place at x = 0, in Å from the defect's middle | move to x = 1, in Å | moments at x = 0 and 1, in μB", "nearest_atoms": ["Al1 | 0.00 0.00 0.00 | 0.01 0.02 0.01 | 0.00 0.01", "O1 | 1.19 -0.96 1.04 | 0.01 0.01 0.02 | 0.00 0.00", "O2 | 1.19 0.96 -1.04 | 0.02 0.01 0.01 | 0.00 0.00", "O3 | -0.85 1.14 1.25 | 0.00 0.00 0.02 | 0.00 0.00", "O4 | -0.85 -1.14 -1.25 | 0.02 0.01 0.09 | 0.00 0.02", "O5 | -1.67 1.69 -1.47 | 0.03 -0.04 0.00 | 0.00 0.00", "O6 | -1.67 -1.70 1.47 | -0.03 -0.03 0.04 | 0.00 0.00", "Y1 | -2.53 0.05 -2.60 | 0.08 -0.09 -0.07 | 0.00 0.23", "Y2 | 0.10 -2.95 -2.60 | -0.08 0.06 -0.08 | 0.00 0.21", "O7 | 1.69 -3.81 -1.27 | 0.00 0.01 0.00 | 0.00 0.01", "Y3 | 0.43 0.01 -5.32 | -0.05 -0.07 0.07 | 0.00 0.14", "O8 | -4.05 1.37 -3.69 | 0.00 0.00 -0.03 | 0.00 0.00", "O9 | -1.51 -3.77 -4.00 | -0.04 -0.13 -0.03 | 0.00 0.03", "Y4 | -2.57 -5.28 -2.64 | 0.00 -0.02 0.00 | 0.00 0.01", "Y5 | -2.56 -2.65 -5.65 | 0.06 0.06 0.07 | 0.00 0.14", "O10 | 1.25 1.39 -6.92 | -0.01 -0.01 0.01 | 0.00 0.00", "Y6 | -0.26 -5.30 -5.30 | -0.01 -0.01 0.00 | 0.00 0.01", "O11 | -3.94 -4.27 -6.48 | 0.01 0.00 0.01 | 0.00 0.00"]}, "curves_in_HSE06": {"columns": "x | Q in u½Å | the cell's energy in eV above its own minimum, of Al_Y(0) | of Al_Y(-1). Brackets mark a point that the curve leaves out, as one charge's electrons are changing their state there or before it, and a dash one that wasn't obtained.", "points": ["-1.60 | -4.37 | 2.603 | (3.108)", "-1.18 | -3.22 | 1.402 | (1.940)", "-0.77 | -2.11 | 0.602 | (1.167)", "-0.37 | -1.02 | 0.141 | (0.728)", "0.00 | 0.00 | 0.000 | (0.583)", "0.25 | 0.68 | 0.062 | 0.446", "0.50 | 1.37 | 0.249 | 0.221", "0.75 | 2.05 | 0.560 | 0.058", "1.00 | 2.73 | 0.993 | 0.000", "1.39 | 3.80 | 1.922 | 0.151", "1.78 | 4.86 | 3.127 | 0.607", "2.17 | 5.94 | 4.658 | 1.405", "2.59 | 7.06 | 6.563 | 2.604"]}, "host_crystal": {"primitive_cell_Å": ["5.3045 5.3045 5.3045", "5.3045 -5.3045 -5.3045", "-5.3045 5.3045 -5.3045"], "supercell_matrix": [[-1, 1, 0], [0, -1, 1], [1, 2, 1]], "nearest_image_Å": 15, "means_over_directions_in_r²SCAN": {"optical_permittivity": 3.75, "static_permittivity": 12.8, "mean_longitudinal_optical_phonon_meV": 74}, "masses_of_one_band_and_valley_in_HSE06": {"electron": {"density_of_states": 0.52, "harmonic_mean": 0.52}, "hole": {"density_of_states": 2.9, "harmonic_mean": 2.5}}}, "notes_on_the_results": {"notes_with_values_in_HSE06_unless_they_name_another_method": ["In r²SCAN the carrier changes its orbital on the defect between the minima. The curves keep to one orbital, so barriers beyond that change are less sure."]}, "run_times": ["HSE06 relaxation and search for lower electronic states in our DFT code, 3 runs (160 atoms): 27 to 39 s each on one H100.", "HSE06 in our DFT code: both charges' relaxations, the points of both curves, and the searches for lower electronic states (160 atoms): 237 s on one H100.", "HSE06 relaxation of the perfect supercell, and band edges in the primitive cell, in our DFT code (160 atoms): 20 s on one H200.", "HSE06 electron–phonon couplings with the band edges in our DFT code (160 atoms): 214 s on one H100.", "DD-r²SCAN in our DFT code: both charges' relaxations, the points of both curves, and the searches for lower electronic states (160 atoms): 316 s on one H100.", "DD-r²SCAN relaxation of the perfect supercell, and band edges in the primitive cell, in our DFT code (160 atoms): 20 s on one H200.", "HISS in our DFT code: both charges' relaxations, the points of both curves, and the searches for lower electronic states (160 atoms): 273 s on one H100.", "HISS relaxation of the perfect supercell, and band edges in the primitive cell, in our DFT code (160 atoms): 37 s on one H200.", "r²SCAN in our DFT code: both charges' relaxations, the points of both curves, and the searches for lower electronic states (160 atoms): 1,409 s on 32 vCPUs (AMD EPYC 9755).", "r²SCAN relaxation of the perfect supercell, and band edges in the primitive cell, in our DFT code (160 atoms): 18 s on 32 vCPUs (AMD EPYC)."]}